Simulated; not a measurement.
{"formula": "Cs3Mg2HgF9", "space_group": "P-3m1", "property": "band gap", "method": {"name": "HSE06, without phonons or spin–orbit coupling, but for the values that name the coupling", "program": "dft"}, "notes": ["The change that spin–orbit coupling makes to the gap is from HSE06 made self-consistent with it."], "structure": {"cell": {"a": 6.073, "c": 7.481}, "sites": [["Cs", "1a", 0, 0, 0], ["Cs", "2d", "1/3", "2/3", 0.3375], ["Mg", "2d", "1/3", "2/3", 0.8494], ["Hg", "1b", 0, 0, 0.5], ["F", "3e", 0.5, 0, 0], ["F", "6i", 0.1786, 0.8214, 0.686]], "relaxed_in": "r²SCAN", "starting_structure": "a calculated one from the Alexandria database"}, "values": {"band_gap_eV": 5.35, "gap_type": "indirect", "valence_top_at": "A", "conduction_bottom_at": "Γ", "least_direct_gap_eV": 5.43, "least_direct_gap_at": "Γ", "band_gap_with_spin_orbit_eV": 5.26, "least_direct_gap_with_spin_orbit_eV": 5.33}, "ground_state": {"method": "r²SCAN", "program": "dft", "energy_above_hull_meV_per_atom": 16, "band_gap_eV": 3.98, "band_gap_with_spin_orbit_eV": 3.89, "magnetic_order": "none"}, "notes_on_the_results": {"on_the_method": {"known_error": "In our tests on ten ionic halides to which it gave 4 to 6 eV, HSE06 was 1.1 to 2.6 eV narrower than the measured band gap."}}, "run_times": {"this_property": ["HSE06 single point with band energies (15 atoms, 18 k-points, bands at 2 k-points): 33 s on 16 vCPUs (Intel Xeon).", "HSE06 single point (15 atoms, 18 k-points): 7 s on 16 vCPUs (Intel Xeon).", "HSE06+SOC single point (15 atoms, 18 k-points): 73 s on 16 vCPUs (Intel Xeon).", "Together these used 30 vCPU-minutes."]}}